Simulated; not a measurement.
{"formula": "Ba2Pt4GaSn3", "space_group": "P-4m2", "property": "Bader charges", "method": {"name": "r²SCAN, with Bader's analysis of the density", "program": "our DFT code", "known_error": "In our tests on over 100 crystals, our DFT code's and VASP's mean charges of an element differed by 0.01 e in the median, and by about 0.3 e at most, in perchlorates, where our DFT code's match a calculation with all the electrons."}, "notes": ["Sites are numbered by element in the order of the structure's list, and are given only where an element's atoms differ by 0.05 e or more.", "A Bader charge is not an oxidation state: in a salt it's usually smaller, and in an alloy it also counts how the atoms share the space.", "Our own script averages the atoms' charges, and gives any maximum of the density on a bond between two like atoms of a non-metal or metalloid to those atoms.", "Electrons between the atoms, as in an electride, count as an atom's unless the density has a maximum there.", "The values leave out spin–orbit coupling."], "values": {"mean_charges_e": {"Ba": 1.31, "Pt": -1.17, "Ga": 0.43, "Sn": 0.55}, "charges_of_unlike_sites_e": {"Pt1": -1.01, "Pt2": -1.02, "Pt3": -1.34, "Sn1": 0.51, "Sn2": 0.57}, "mean_basin_volumes_Å3": {"Ba": 25.1, "Pt": 26.6, "Ga": 16.9, "Sn": 20.7}}, "structure": {"cell": {"a": 4.717, "c": 10.6}, "sites": [["Ba", "2g", 0, 0.5, 0.2511], ["Pt", "1a", 0, 0, 0], ["Pt", "1b", 0.5, 0.5, 0], ["Pt", "2g", 0, 0.5, 0.6192], ["Ga", "1c", 0.5, 0.5, 0.5], ["Sn", "1d", 0, 0, 0.5], ["Sn", "2g", 0, 0.5, 0.8767]], "relaxed_in": "r²SCAN", "starting_structure": "a calculated one from the Alexandria database"}, "ground_state": {"method": "r²SCAN", "program": "our DFT code", "energy_above_hull_meV_per_atom": 39, "magnetic_order": "none"}, "run_times": {"this_property": ["Our DFT code, r²SCAN single point with Bader charges (10 atoms, 384 k-points): 53 s on 4 vCPUs (AMD EPYC)."]}}